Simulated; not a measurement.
{"molecule": "InMe(NEt2)", "what": "The cross section and rate for the ionisation of (diethylamido)(methyl)indium by electrons, with its polarisability, in the gas", "formula": "C5H13InN", "ligands": {"Me": "methyl", "NEt2": "diethylamido"}, "about": "Each species is calculated as one molecule in vacuum, in its lowest form found. Molecules are chosen to fill series, and some have never been made.", "series": ["The ions of MMe(NEt2), in the gas", "The ions of In(NEt2)X, in the gas", "The ions of InMeX, in the gas"], "method": {"structure": "The lowest form found of the neutral, a doublet, from starts that the learned potential OrbMol-v2 proposed. It was relaxed in ωB97X-D3(BJ), in PySCF.", "cross_section": "The binary-encounter-Bethe (BEB) model of Kim and Rudd (Phys. Rev. A 50, 3954), a formula with no fitted constant, on the binding and kinetic energies of Hartree–Fock orbitals from PySCF 2.15.1. Those are in def2-TZVP. The level with the largest share (99%) of the orbital that ωB97X-D3(BJ)'s ion lacks is moved to ωB97M-V's vertical ionisation energy, as is any that lies above that, and the others keep Hartree–Fock's energies, which are often too deep. The rates depend strongly on those levels, so they're rougher than the peak. It's the total over all the ions that a collision gives, but leaves out excitation followed by autoionisation. Orbitals of like energies are listed together. Atoms beyond Ne have that basis uncontracted, and SBKJC core potentials, after Huo and Kim (Chem. Phys. Lett. 319, 576). Ionisation from those cores is left out.", "on_G₀W₀'s_levels": "The same sum, on ωB97X-D3(BJ)'s orbitals in that basis, with their binding energies from PySCF's G₀W₀ (density-fitted, by analytic continuation), and with no level moved. Each estimates a band of the photoelectron spectrum, without spin–orbit coupling, though beyond about 20 eV a real band often breaks up into satellites. Levels that DFT puts deeper than 40 eV only keep DFT's energies, and are marked so. A level's make-up is Löwdin's, in the free atoms' orbitals. Each spin has levels of its own, which only roughly stand for the ion's multiplets.", "dipole_and_polarisability": "ωB97M-V without its VV10 term, in PySCF, with all electrons in x2c-TZVPPall and diffuse functions. The polarisability is the electronic part alone, from the dipole in small static fields."}, "checks_against_measurements": ["On 13 measured peak cross sections of main-group molecules (etchants, CO2 and halides of Si, Ga, Ge and Sn), BEB on Hartree–Fock's levels is off by a mean of 1.54 Å² (20.6%), and it misses the limits that were set beforehand (20% in values, 50% in their differences, and 85% of those with the right sign). Its mean signed error is -9.8%, and its largest is 3.71 Å². Its differences between related molecules are 38% off, and 10 of the 11 that are clearly not zero have the right sign. On those 13, BEB on G₀W₀'s levels is off by 22.7%, and misses the limits too. On 7 more (alcohols, oxides of nitrogen and C2H2), which are too few to judge, the two are off by 12.5% and 20.6%, or 16.1% and 19.5% with a rough value for SiMe4.", "The rates, and the cross sections away from the peak, aren't checked.", "On 240 measured photoelectron bands up to 20 eV, of 50 small closed-shell molecules with no metal (matched in order), G₀W₀ is off by a mean of 0.24 eV (1.6%) and at most 1.0 eV, which passes the limit of 3% that was set beforehand. On 58 measured first bands of closed shells, many with heavy atoms, G₀W₀ is off by a mean of 0.15 eV (1.3%) and at most 0.5 eV, which passes the limit of 3% that was set beforehand. Radicals' aren't checked.", "On 16 measured polarisabilities (of hydrides, halides, three metallocenes and OsO4), ωB97M-V is off by a mean of 0.31 Å³ (3.6%), which passes the limit of 6% that was set beforehand, as do its trends. It had no case like this one, so this counts as unchecked."], "vertical_ionisation_energy_eV": {"ωB97M-V": 7.05, "PBE0-D3(BJ)": 6.99, "r²SCAN-D4": 7.02, "B2GP-PLYP-D3(BJ)": 6.96, "CCSD(T)": 7.0}, "Hartree–Fock_orbitals_[binding_eV,kinetic_eV,electrons]": [[7.6, 23.6, 1, "moved to the ionisation energy"], [8.7, 41.0, 2], [9.9, 33.6, 1], [11.0, 37.6, 1], [12.2, 30.9, 1], [12.6, 32.0, 1], [12.7, 35.8, 1], [13.1, 32.4, 2], [13.2, 29.1, 1], [13.7, 29.9, 2], [14.3, 30.4, 4], [14.7, 25.8, 4], [15.1, 29.1, 2], [16.6, 27.7, 3], [17.0, 26.9, 3], [20.9, 37.5, 2], [22.7, 36.2, 2], [24.5, 40.8, 2], [25.6, 45.3, 2], [27.3, 116.4, 8], [27.5, 101.5, 1], [27.6, 90.8, 1], [27.7, 52.4, 1], [27.8, 78.1, 1], [31.8, 46.6, 2], [96.8, 89.6, 6], [144.1, 59.7, 2], [305.3, 436.0, 10], [422.1, 601.9, 2]], "BEB_cross_section_Å²": {"8 eV": 0.177, "10 eV": 0.759, "12 eV": 1.56, "15 eV": 3.32, "20 eV": 7.64, "30 eV": 13.8, "50 eV": 19.1, "70 eV": 20.3, "100 eV": 19.8, "200 eV": 15.8, "500 eV": 9.43, "1000 eV": 5.76}, "its_peak": {"eV": 74, "Å²": 20.3}, "BEB_rate_coefficient_for_Maxwellian_electrons_m³_per_s": {"kT = 2 eV": {"value": 9.5e-16, "with_the_methods'_highest_and_lowest_ionisation_energies": [9.5e-16, 9.9e-16]}, "kT = 3 eV": {"value": 5.6e-15, "with_the_methods'_highest_and_lowest_ionisation_energies": [5.6e-15, 5.7e-15]}, "kT = 5 eV": {"value": 3e-14, "with_the_methods'_highest_and_lowest_ionisation_energies": [3e-14, 3e-14]}, "kT = 10 eV": {"value": 1.4e-13, "with_the_methods'_highest_and_lowest_ionisation_energies": [1.4e-13, 1.4e-13]}}, "on_G₀W₀'s_levels": {"G₀W₀_levels_[binding_eV,kinetic_eV,electrons,make-up]": [[7.2, 26.7, 1, "34% In 5p, 30% In 5s"], [7.7, 41.8, 2, "70% N 2p"], [9.5, 37.5, 1, "46% C 2p, 24% N 2p"], [10.1, 39.7, 1, "45% C 2p, 27% N 2p"], [11.8, 32.0, 2, "51% C 2p, 39% H 1s"], [11.9, 34.7, 1, "50% C 2p"], [12.3, 31.7, 3, "54% C 2p, 32% H 1s"], [12.8, 30.6, 2, "58% C 2p, 33% H 1s"], [13.3, 31.2, 3, "58% C 2p, 28% H 1s"], [13.5, 29.7, 1, "52% C 2p, 24% H 1s"], [13.8, 26.5, 4, "58% C 2p, 38% H 1s"], [14.1, 30.0, 2, "59% C 2p, 24% H 1s"], [15.4, 28.3, 4, "58% C 2p, 22% H 1s"], [15.7, 27.5, 2, "58% C 2p, 23% H 1s"], [18.6, 38.7, 2, "31% C 2p, 29% H 1s"], [20.2, 37.5, 2, "37% C 2s, 32% H 1s"], [21.5, 46.9, 2, "43% C 2s, 35% H 1s"], [22.4, 52.0, 2, "36% C 2s, 24% H 1s"], [23.7, 116.2, 8, "94% In 4d"], [23.9, 103.5, 2, "82% In 4d"], [24.2, 40.1, 2, "55% C 2s, 24% H 1s"], [26.9, 46.8, 2, "38% N 2s, 30% C 2s"], [84.5, 89.9, 6, "100% In 4p", "DFT's"], [127.6, 60.5, 2, "99% In 4s", "DFT's"], [279.4, 435.5, 10, "99% C 1s", "DFT's"], [391.2, 601.4, 2, "100% N 1s", "DFT's"]], "BEB_cross_section_Å²": {"8 eV": 0.184, "10 eV": 0.966, "12 eV": 1.9, "15 eV": 4.33, "20 eV": 9.3, "30 eV": 16.3, "50 eV": 22.0, "70 eV": 23.0, "100 eV": 22.3, "200 eV": 17.7, "500 eV": 10.5, "1000 eV": 6.37}, "its_peak": {"eV": 72, "Å²": 23.0}, "BEB_rate_coefficient_for_Maxwellian_electrons_m³_per_s": {"kT = 2 eV": 1.2e-15, "kT = 3 eV": 7e-15, "kT = 5 eV": 3.7e-14, "kT = 10 eV": 1.7e-13}, "agreement": "Its first level, at 7.22 eV, is 2% above ωB97M-V's vertical ionisation energy without its spin–orbit shift. Its peak is 13% above that on Hartree–Fock's levels, and its rate at kT = 3 eV is 24% above theirs."}, "in_ωB97M-V": {"dipole_moment_D": 0.19, "mean_polarisability_Å³": 18.0}, "atoms_in_ωB97X-D3(BJ)_Å": "In 0.000 0.000 0.000; C 0.676 1.519 -1.425; H 0.190 1.334 -2.396; H 0.427 2.531 -1.079; H 1.767 1.430 -1.547; C 2.807 -2.354 -1.531; C 1.327 -2.060 -1.794; N 0.518 -1.892 -0.595; C 0.245 -3.132 0.105; C -0.688 -2.950 1.293; H 2.941 -3.285 -0.958; H 3.265 -1.535 -0.954; H 3.362 -2.462 -2.478; H 1.255 -1.143 -2.404; H 0.901 -2.872 -2.419; H -0.207 -3.863 -0.599; H 1.181 -3.606 0.466; H -0.247 -2.275 2.046; H -0.892 -3.913 1.785; H -1.652 -2.519 0.975", "run_times": ["ωB97X-D3(BJ) relaxations of a neutral species, with its vibrations, and its single points in four functionals and with spin–orbit coupling, and its ions at that structure, its Hartree–Fock orbitals and its dipole in small fields, in PySCF (20 atoms): 1,239 s on 8 vCPUs (AMD EPYC).", "ωB97X-D3(BJ) single points of a neutral and its cation, with the neutral's Hartree–Fock orbitals and G0W0 levels, in PySCF (20 atoms): 137 s on 8 vCPUs (AMD EPYC)."]}